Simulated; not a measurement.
{"formula": "Cs3Li2Br5", "space_group": "Imm2", "property": "Bader charges", "method": {"name": "r²SCAN+rVV10, with Bader's analysis of the density", "program": "our DFT code", "known_error": "In our tests on over 100 crystals, our DFT code's and VASP's mean charges of an element differed by 0.01 e in the median, and by about 0.3 e at most, in perchlorates, where our DFT code's match a calculation with all the electrons."}, "notes": ["Sites are numbered by element in the order of the structure's list, and are given only where an element's atoms differ by 0.05 e or more.", "A Bader charge is not an oxidation state: in a salt it's usually smaller, and in an alloy it also counts how the atoms share the space.", "Our own script averages the atoms' charges, and gives any maximum of the density on a bond between two like atoms of a non-metal or metalloid to those atoms.", "The remaining notes are on the crystal's structure and ground state.", "The gap of a halide in r²SCAN+rVV10 is typically 25 to 35% too narrow, by our tests."], "values": {"mean_charges_e": {"Cs": 0.84, "Li": 0.9, "Br": -0.86}, "charges_of_unlike_sites_e": {"Br1": -0.83, "Br2": -0.88, "Br3": -0.85}, "mean_basin_volumes_Å3": {"Cs": 37.3, "Li": 3.8, "Br": 42.0}}, "structure": {"cell": {"a": 4.355, "b": 25.077, "c": 6.039}, "sites": [["Cs", "2a", 0, 0, 0], ["Cs", "4d", 0, 0.1211, 0.4972], ["Li", "4d", 0, 0.2838, 0.4681], ["Br", "2b", 0, 0.5, 0.0012], ["Br", "4d", 0, 0.2637, 0.055], ["Br", "4d", 0, 0.3824, 0.5045]], "relaxed_in": "r²SCAN+rVV10", "starting_structure": "a calculated one from the Alexandria database"}, "ground_state": {"method": "r²SCAN+rVV10", "program": "our DFT code", "energy_above_hull_meV_per_atom": 0, "magnetic_order": "none"}, "run_times": {"this_property": ["Our DFT code, r²SCAN+rVV10 single point with Bader charges (10 atoms, 120 k-points): 34 s on 4 vCPUs (Intel Xeon)."]}}